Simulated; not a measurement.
{"formula": "PbNb3S6", "space_group": "P6_3/mcm", "property": "band gap", "method": {"name": "HSE06, without phonons or spin–orbit coupling, but for the values that name the coupling", "program": "dft", "known_error": "In our tests HSE06 closed several narrow gaps, of up to 0.3 eV, and an optical one of 0.75 eV. A zero can also be false where the real crystal has a lower symmetry."}, "notes": ["The calculation keeps the crystal's symmetry, so it could miss a gap that needs orbitals or charges to order, or atoms to pair."], "structure": {"cell": {"a": 5.842, "c": 14.881}, "sites": [["Pb", "2b", 0, 0, 0], ["Nb", "2a", 0, 0, 0.25], ["Nb", "4c", "1/3", "2/3", 0.25], ["S", "12k", 0.3359, 0, 0.1462]], "relaxed_in": "r²SCAN", "starting_structure": "a calculated one from the Materials Project"}, "values": {"band_gap_eV": 0.0, "band_gap_with_spin_orbit_eV": 0.0}, "ground_state": {"method": "r²SCAN", "program": "dft", "energy_above_hull_meV_per_atom": 0, "band_gap_eV": 0.0, "band_gap_with_spin_orbit_eV": 0.0, "magnetic_order": "none"}, "notes_on_the_results": {"notes": ["When HSE06 is made self-consistent with spin–orbit coupling, there is still no gap."]}, "run_times": {"this_property": ["HSE06 single point with band energies (20 atoms, 50 k-points, bands at 6 k-points): 2.9 min on 16 vCPUs (AMD EPYC).", "HSE06 single point (20 atoms, 50 k-points): 68 s on 16 vCPUs (AMD EPYC).", "r²SCAN+SOC single point with band energies (20 atoms, 108 k-points, with a search for the band edges over many further k-points): 23 s on 16 vCPUs (AMD EPYC).", "HSE06+SOC single point with band energies (20 atoms, 50 k-points, bands at 1 k-point): 23 min on 16 vCPUs (AMD EPYC).", "Together these used 7.4 vCPU-hours."]}}